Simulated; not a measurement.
{"property": "capture of carriers at a defect's level", "host": "bixbyite In₂O₃", "formula": "In2O3", "space_group": "Ia-3", "defect": "Hf on a site of In next to Zn on a site of In", "symbol": "Hf_In–Zn_In", "level": "(+1/0)", "lies_on": "site 2 of In's 2 kinds (6 O at a mean 2.19 Å in the crystal) and site 2 of In's 2 kinds (6 O at a mean 2.19 Å in the crystal)", "series": ["Capture at the levels of Hf_In–Zn_In in bixbyite In₂O₃", "Capture at the (+1/0) level of Hf_In in bixbyite In₂O₃, alone and with a neighbouring defect", "Capture at the (+1/0) level of Zn_In in bixbyite In₂O₃, alone and with a neighbouring defect"], "method": "Every value is calculated by DFT, and not measured, in our plane-wave PAW DFT code. Each is under its method's name: the screened hybrid HSE06; DD-r²SCAN, which is r²SCAN with a share of 1/ε∞ = 0.232 of unscreened exact exchange; the middle-range hybrid HISS; or plain r²SCAN, whose gap is too narrow. The cell has 160 sites, on r²SCAN's lattice, with one mean-value k-point and smooth cutoffs centred on 510 eV (HSE06 and HISS) and 540 eV (DD-r²SCAN and r²SCAN). Each charge's start came from a search of many sites, shapes and spins in r²SCAN and HSE06, on an earlier build. HSE06 relaxed those starts. To find two states that a downhill path joins, one charge's structure is then given the other charge and relaxed. Each method relaxed both states at those spins, and followed each along the line through the minima, with closed shells kept unpolarised. Lower electronic states were searched for at both minima's structures, and not at the other points. The points take a looser SCF tolerance than the default, which moved a test's energy by under 0.2 meV. Where the carrier leaves its orbital on the defect, the difference of the two curves is extended as a straight line. Levels have Kumagai and Oba's correction (Phys. Rev. B 89, 195205), and count from that method's own band edges. The ions beyond the cell are added, as a second vibration that a point charge displaces, to the relaxation energies, Huang–Rhys factors, light, barriers and cross-sections. Cross-sections follow Alkauskas, Yan and Van de Walle (Phys. Rev. B 90, 075202), on each method's anharmonic curves. All take HSE06's electron–phonon coupling with the bands within 26 meV of the edge, uncorrected for the cell's charge, and a point charge's Sommerfeld factor at HSE06's harmonic mean mass. That analysis is by our own code. There is no spin–orbit coupling, dispersion term, vibrational entropy or narrowing of the gap by vibrations.", "lab_check": {"result": "This kind missed most of the marks that were set before it was compared with measurements. Only its levels passed. The figures are HSE06's, mostly for Si, Ge and GaN, and no gate oxide or silicon nitride was checked.", "levels": "Passed in HSE06 and DD-r²SCAN, and missed in the other two. 55 of 57 were found, and missed by 0.13 eV on average (10% of the gap), and by up to 0.67. DD-r²SCAN's missed by 0.13, HISS's by 0.18 and r²SCAN's by 0.28. Differences within a host missed by 0.14 eV, which is 90% of their mean size, though those over 0.2 eV had the right sign in 93% of pairs. The only three in oxides (Ga₂O₃ and ZnO) were all about 0.4 eV too shallow (34 to 71% of their depth). HSE06's gaps of GaN and AlN are 8% too narrow, and the other hybrids' 5 to 16% too wide. Oxides' gaps may be further off.", "relaxation_energies": "Missed. 20 were too large by 0.17 eV on average (53% of the measured mean), as an offset and not a factor, and the other hybrids' were larger still. In GaN about 0.07 eV of that comes from how the measured ones are defined. Changes within a host were good to 28%, and those over 0.1 eV had the right sign in 96% of pairs. Ten phonon energies were 37% too low, largely as they leave out the ions beyond the cell.", "light": "Missed. All 16 energies were too low, by 0.45 eV on average (17%; DD-r²SCAN's missed by 12% and HISS's by 11%) and by up to 1.3 in ZnO, though changes over 0.2 eV within a host all had the right sign. Ten widths in GaN were within 11% on average, but their order was unreliable.", "cross_sections": "Missed badly. 30 of 44 got a value. The 16 that release under three times their relaxation energy were off by a median factor of 10, and by up to 10⁵. The other 14 were off by a median factor of about 6,000, and by up to 10¹⁰ or more, nearly all too low, as were all 7 at attractive centres.", "barriers": "Missed. The cross-sections' own had a value for only 11, which missed by 0.02 eV on average, or as much as their size. Of the 16 classical barriers on the curves, 8 were under 0.1 eV, and the rest were 0.12 to 2.3 eV. So a high barrier or a small cross-section here doesn't show that the real capture is slow."}, "known_error": "A random sample, of 69 levels of 25 defects, was repeated in HSE06 in a cell about twice as large, at one k-point. In gaps over 2 eV the levels moved by 0.3% of the gap on average, the relaxation energies by 1.5% of their mean and the barriers by 5% of theirs. In narrower gaps those were 1.3%, 7% and 27%, the last mostly in a few cases. Cross-sections typically moved under twofold, but at worst by over 10⁵ (in Ge). By the later, fuller set of those repeats, about one in nine distances between the minima, and one in seven Huang–Rhys factors, moved by 10% or more. Searching 26 crossings in all coordinates changed their barriers by about 20% of their mean, and lowered 5 by over 0.1 eV. In a small cell, VASP's HSE06 repeated 172 sums of the two relaxation energies to 0.3% of their mean in the wider gaps, and to 0.5% in the narrower. In one more it ended in another electronic state, and was 55% higher. A barrier that rests on an extended curve is rough. Searching 61 defects again, with three times the random moves, found a lower state at 7 of their 183 stable charges (4%).", "definitions": "Q is the mass-weighted distance along the straight line from the higher charge's minimum (x = 0) to the lower's (x = 1). A charge's relaxation energy is its energy at the other's structure above its own minimum. Its phonon energy is from the cell's curvature along Q about that minimum, and its Huang–Rhys factor counts the phonons in its relaxation. A barrier on the curves is the least classical energy at which the two states meet, with the carrier at its band's edge. Tunnelling or a crossing off the line can make a real activation energy far lower, and a repulsive centre's field adds to it. Marcus's is (released − λ)²/4λ, for the mean relaxation energy λ, where the two are within twofold. A capture is inverted if it releases more than the final charge's relaxation energy. Light's energies are vertical ones, between the level and that band's edge. They're given where they lie in the gap and both charges keep the carrier on the defect, and don't show that it glows. A width is at half height, for a Gaussian. It takes one vibration along the line for all those in the cell, and so is narrower than they would give wherever soft and stiff ones both take part. A cross-section is for direct capture by many phonons alone, into one final structure, and is the coefficient over √(3kT/m), with the density-of-states mass. It leaves out capture through excited or hydrogen-like states, other vibrations, Auger capture and light, so a real one can be far larger. The carrier is taken to be in its band, though many oxides trap holes by themselves. A host's atom between the sites, with an empty site beside it, has sometimes just swung aside by about 1 Å, with its bonds whole. A small v is a vacancy.", "notes_with_values_in_HSE06_unless_they_name_another_method": ["In this host HSE06 traps a hole with no defect, about 0.12 eV from its band's edge. So a defect binds one only by as much as its level is deeper than that.", "Some of these results are doubtful; see the notes after them."], "band_gap_eV": {"HSE06": 2.6, "DD-r²SCAN": 3.52, "HISS": 3.55, "r²SCAN": 1.67}, "level_above_valence_band_eV": {"HSE06": 0.47, "DD-r²SCAN": 0.98, "HISS": 0.92, "r²SCAN": 0.19}, "distance_between_the_minima_u½Å": {"HSE06": 2.73, "DD-r²SCAN": 3.32, "HISS": 3.6, "r²SCAN": 1.22}, "longest_move_of_an_atom_Å": {"HSE06": 0.22, "DD-r²SCAN": 0.27, "HISS": 0.3, "r²SCAN": 0.09}, "part_of_each_relaxation_energy_from_ions_beyond_the_cell_eV": 0.22, "states": [{"charge": 1, "net_spin_μB": 1, "structure_in_HSE06": "One Hf lies on a 6-fold site of In, with 6 O at 2.05 to 2.20 Å. One Zn lies on a 6-fold site of In, with 6 O at 2.06 to 2.32 Å. Those two atoms are 3.34 Å apart.", "relaxation_is_a_rough_one_from_an_extended_curve_in": "r²SCAN", "relaxation_energy_eV": {"HSE06": 0.57, "DD-r²SCAN": 0.75, "HISS": 0.96, "r²SCAN": 0.4}, "phonon_energy_meV": {"HSE06": 24, "DD-r²SCAN": 26, "HISS": 27, "r²SCAN": 33}, "Huang_Rhys_factor": {"HSE06": 18.0, "DD-r²SCAN": 23.0, "HISS": 31.0, "r²SCAN": 8.5}}, {"charge": 0, "net_spin_μB": 0, "structure_in_HSE06": "One Hf lies on a 6-fold site of In, with 6 O at 2.01 to 2.22 Å. One Zn lies on a 6-fold site of In, with 6 O at 2.03 to 2.47 Å. Those two atoms are 3.47 Å apart.", "relaxation_energy_eV": {"HSE06": 1.09, "DD-r²SCAN": 1.4, "HISS": 1.54, "r²SCAN": 0.49}, "phonon_energy_meV": {"HSE06": 33, "DD-r²SCAN": 33, "HISS": 33, "r²SCAN": 38}, "Huang_Rhys_factor": {"HSE06": 30.0, "DD-r²SCAN": 39.0, "HISS": 44.0, "r²SCAN": 10.0}}], "electron_capture": {"reaction": "Hf_In–Zn_In(+1) + e⁻ → Hf_In–Zn_In(0)", "centre": "attractive", "energy_released_eV": {"HSE06": 2.13, "DD-r²SCAN": 2.54, "HISS": 2.63, "r²SCAN": 1.48}, "Marcus's_barrier_eV": {"HSE06": 0.51, "DD-r²SCAN": 0.5, "HISS": 0.38, "r²SCAN": 0.61}, "emitted_light_eV": {"HSE06": 1.04, "DD-r²SCAN": 1.14, "HISS": 1.08, "r²SCAN": 0.99}, "its_width_at_0_K_eV": {"HSE06": 0.52, "DD-r²SCAN": 0.53, "HISS": 0.54, "r²SCAN": 0.39}, "absorbed_light_that_frees_the_carrier_eV": {"DD-r²SCAN": 3.28}, "doubts_on_the_cross_section": "With the coupling at Hf_In–Zn_In(+1) instead, HSE06 gives 2e-17 cm². An attractive centre often captures much faster through its hydrogen-like states.", "direct_multiphonon_cross_section_at_300_K_cm²": {"HSE06": 5.3e-20, "DD-r²SCAN": 1.7e-20, "HISS": 3.5e-20, "r²SCAN": 3.2e-22}, "its_range_among_the_hybrids_in_decades": 0.5, "in_HSE06": {"coupling_eV_per_u½Å": 0.0003, "coupling_taken_at": "Hf_In–Zn_In(0)", "Sommerfeld_factor_at_300_K": 7.3, "coefficient_at_300_K_cm³_per_s": 1.3e-12, "cross_section_cm²": {"150 K": 1.4e-20, "450 K": 1.2e-19}, "its_activation_energy_near_300_K_eV": 0.06}}, "hole_capture": {"reaction": "Hf_In–Zn_In(0) + h⁺ → Hf_In–Zn_In(+1)", "centre": "neutral", "energy_released_eV": {"HSE06": 0.47, "DD-r²SCAN": 0.98, "HISS": 0.92, "r²SCAN": 0.19}, "barrier_rests_on_an_extended_curve_in": "DD-r²SCAN, HISS and r²SCAN", "barrier_on_the_curves_eV": {"HSE06": 0.01, "DD-r²SCAN": 0.04, "HISS": 0.03, "r²SCAN": 0.03}, "Marcus's_barrier_eV": {"HSE06": 0.04, "DD-r²SCAN": 0.0, "HISS": 0.02, "r²SCAN": 0.04}, "emitted_light_eV": {"DD-r²SCAN": 0.23}, "absorbed_light_that_frees_the_carrier_eV": {"HSE06": 1.57, "DD-r²SCAN": 2.38, "HISS": 2.46, "r²SCAN": 0.68}, "doubts_on_the_cross_section": "A value over 8.5e-15 cm² passes what s-wave scattering allows at 300 K, so it only shows that the capture is very fast.", "direct_multiphonon_cross_section_at_300_K_cm²": {"HSE06": 1.9e-13, "DD-r²SCAN": 1.1e-13, "HISS": 6.4e-14, "r²SCAN": 1.3e-14}, "its_range_among_the_hybrids_in_decades": 0.5, "in_HSE06": {"coupling_eV_per_u½Å": 0.054, "coupling_taken_at": "Hf_In–Zn_In(+1)", "Sommerfeld_factor_at_300_K": 1.0, "coefficient_at_300_K_cm³_per_s": 9.8e-07, "cross_section_cm²": {"150 K": 2.9e-13, "450 K": 1.4e-13}, "its_activation_energy_near_300_K_eV": -0.02}}, "agreement_between_methods": {"the_level_lies": {"in the gap's lower half": "HSE06, DD-r²SCAN, HISS and r²SCAN"}, "the_lower_barrier_on_the_curves_is": {"the hole's": "HSE06, DD-r²SCAN, HISS and r²SCAN"}, "the_electron's_capture_is": {"inverted": "HSE06, DD-r²SCAN, HISS and r²SCAN"}, "the_hole's_capture_is": {"not inverted": "HSE06, HISS and r²SCAN", "inverted": "DD-r²SCAN"}, "range_of_λ_among_the_hybrids_as_percent_of_its_mean": 40}, "atoms_in_HSE06": {"orbital_that_takes_the_carrier": "By Löwdin's projections at x = 0.5 and one k-point, which can make like atoms differ, it has 37% on O4 (mostly p), 26% on O2 (mostly p) and 6% on O9 (mostly p), and 5% on the half of the atoms that is furthest from the defect.", "bonds_and_near_distances_that_change_most_Å_from_+1_to_0": ["O2–O4 2.59 → 2.95", "In2–O4 2.458 → 2.199", "O1–Zn1 2.230 → 2.470", "In1–O2 2.328 → 2.183", "O4–In3 2.264 → 2.177", "O4–In4 2.244 → 2.164", "O9–Zn1 2.123 → 2.201"], "columns": "atom | place at x = 0, in Å from the defect's middle | move to x = 1, in Å | moments at x = 0 and 1, in μB | Bader charges likewise", "nearest_atoms": ["Hf1 | -1.28 0.21 1.05 | 0.01 -0.02 -0.01 | 0.00 0.00 | 2.75 2.75", "Zn1 | 1.28 -0.21 -1.05 | 0.06 0.03 -0.16 | 0.02 0.00 | 1.39 1.38", "O1 | -0.24 -1.31 0.15 | -0.06 -0.05 0.06 | 0.01 0.00 | -1.35 -1.35", "O2 | 0.36 -1.15 -2.63 | -0.09 -0.11 0.04 | 0.28 0.00 | -1.16 -1.30", "O3 | 0.19 0.89 2.38 | 0.00 0.00 -0.01 | 0.00 0.00 | -1.35 -1.35", "O4 | 2.07 0.80 -2.71 | 0.13 0.17 0.05 | 0.56 0.00 | -0.98 -1.31", "O5 | -2.38 -1.31 1.99 | -0.03 0.01 0.02 | 0.00 0.00 | -1.36 -1.36", "O6 | -2.82 0.89 -0.20 | -0.01 0.00 0.00 | 0.00 0.00 | -1.35 -1.35", "O7 | -0.18 1.43 -0.28 | 0.00 -0.02 -0.01 | 0.00 0.00 | -1.35 -1.35", "O8 | 2.56 -1.73 -0.32 | -0.01 0.02 -0.03 | 0.00 0.00 | -1.30 -1.31", "O9 | 2.60 1.03 0.05 | 0.02 0.01 0.04 | 0.01 0.00 | -1.29 -1.31", "O10 | -2.47 1.39 2.47 | 0.00 0.00 0.00 | 0.00 0.00 | -1.35 -1.35", "In1 | -0.94 -2.66 -1.44 | -0.01 0.00 -0.02 | 0.00 0.00 | 1.97 1.97", "In2 | 3.42 2.38 -1.41 | -0.02 -0.02 -0.06 | 0.01 0.00 | 1.96 1.97", "In3 | 3.78 0.15 -4.04 | -0.03 0.05 0.06 | 0.00 0.00 | 1.97 1.97", "In4 | 1.20 2.38 -4.04 | 0.04 -0.01 0.05 | 0.00 0.00 | 1.98 1.98"]}, "curves_in_HSE06": {"columns": "x | Q in u½Å | the cell's energy in eV above its own minimum, of Hf_In–Zn_In(+1) | of Hf_In–Zn_In(0). Brackets mark a point that the curve leaves out, as one charge's electrons are changing their state there or before it, and a dash one that wasn't obtained.", "points": ["-1.89 | -5.17 | 2.638 | –", "-1.46 | -3.97 | 1.432 | (4.641)", "-1.01 | -2.75 | 0.629 | 3.324", "-0.56 | -1.54 | 0.181 | 2.067", "0.00 | 0.00 | 0.000 | 0.869", "0.25 | 0.68 | 0.029 | 0.497", "0.50 | 1.37 | 0.105 | 0.225", "0.75 | 2.05 | 0.212 | 0.057", "1.00 | 2.73 | 0.344 | 0.000", "1.39 | 3.80 | (0.643) | 0.152", "1.77 | 4.84 | (1.130) | 0.622", "2.13 | 5.82 | – | 1.430", "2.49 | 6.79 | – | 2.640"]}, "host_crystal": {"primitive_cell_Å": ["5.0785 5.0785 5.0785", "5.0785 -5.0785 -5.0785", "-5.0785 5.0785 -5.0785"], "supercell_matrix": [[-1, 1, 0], [-1, -1, -2], [-1, -2, -1]], "nearest_image_Å": 14.4, "means_over_directions_in_r²SCAN": {"optical_permittivity": 4.31, "static_permittivity": 10.5, "mean_longitudinal_optical_phonon_meV": 70}, "masses_of_one_band_and_valley_in_HSE06": {"electron": {"density_of_states": 0.22, "harmonic_mean": 0.22}, "hole": {"density_of_states": 5.0, "harmonic_mean": 4.4}}}, "notes_on_the_results": {"notes_with_values_in_HSE06_unless_they_name_another_method": ["The search for starts, in HSE06 or r²SCAN, met a state well under its own lowest Hf_In–Zn_In(+1), at this charge or another, in which the host had rearranged further or another defect had formed. That state wasn't taken as a start.", "In HISS the carrier changes its orbital on the defect between the minima. The curves keep to one orbital, so barriers beyond that change are less sure.", "With no defect, this host traps two holes in HSE06 as an O–O bond, and this level is little deeper than that, if at all. "]}, "run_times": ["HSE06 relaxation and search for lower electronic states in our DFT code, 3 runs (160 atoms): 24 to 45 s each on one H100.", "HSE06 in our DFT code: both charges' relaxations, the points of both curves, and the searches for lower electronic states (160 atoms): 248 s on one H100.", "HSE06 relaxation of the perfect supercell, and band edges in the primitive cell, in our DFT code (160 atoms): 18 s on one H200.", "HSE06 electron–phonon couplings with the band edges in our DFT code (160 atoms): 249 s on one H100.", "DD-r²SCAN in our DFT code: both charges' relaxations, the points of both curves, and the searches for lower electronic states (160 atoms): 333 s on one H100.", "DD-r²SCAN relaxation of the perfect supercell, and band edges in the primitive cell, in our DFT code (160 atoms): 17 s on one H100.", "HISS in our DFT code: both charges' relaxations, the points of both curves, and the searches for lower electronic states (160 atoms): 386 s on one H100.", "HISS relaxation of the perfect supercell, and band edges in the primitive cell, in our DFT code (160 atoms): 38 s on one H200.", "r²SCAN in our DFT code: both charges' relaxations, the points of both curves, and the searches for lower electronic states (160 atoms): 1,414 s on 32 vCPUs (AMD EPYC 9755).", "r²SCAN relaxation of the perfect supercell, and band edges in the primitive cell, in our DFT code (160 atoms): 28 s on 32 vCPUs (AMD EPYC)."]}